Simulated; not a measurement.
{"formula": "MgZn2Ga5", "space_group": "Immm", "property": "optical response and colour of a metal", "method": {"name": "r²SCAN", "program": "dft", "known_error": "In our tests on 21 metals, its reflectance near 633 nm missed the measured one by 4 percentage points in the median, but by 19 to 28 in copper, TiN and AuAl₂, and in an earlier test by 38 in VN."}, "notes": ["The spectrum is that of independent particles, without local fields or spin–orbit coupling. The free electrons' damping isn't calculated, but taken as 0.1 eV. The transitions between bands are smeared by 0.1 eV, and their lifetimes, which would smooth peaks and dips, are left out.", "A reflectance is a flat surface's at normal incidence, and the colour is that of its mirror reflection in daylight. They and ε are means over polarisations. The film is free-standing and has that mean ε, and the sunlight is AM1.5G. The sphere is far smaller than the wavelength, and a value for a range is a mean over photon energy.", "The lowest plasmon is taken as the first energy at which ε₁ rises through zero with an ε₂ under 2, or under 5 if that zero is sharp. The strongest peak of energy loss can lie far higher. Over 8 eV ε₁ often grazes zero, so the plasmon can be many eV wide, and another zero could have counted. Its energy hasn't been tested against measurement."], "values": {"unscreened_plasma_energy_of_free_electrons_eV": 6.66, "least_unscreened_plasma_energy_over_polarisations_eV": 6.06, "polarisation_of_plasmon_and_onset": "along a", "lowest_plasmon_eV": 13.32, "interband_onset_eV": null, "reflectance_percent": {"450 nm": 81, "550 nm": 82, "633 nm": 82, "650 nm": 81}, "permittivity_at_633_nm": {"ε1": -37, "ε2": 35}, "interband_ε2": {"0.5 eV": 134, "0.75 eV": 128, "1 eV": 103, "1.25 eV": 83, "1.5 eV": 54, "2 eV": 33, "3 eV": 12, "5 eV": 2.2}, "plasmonic_quality_−ε1/ε2_at_633_nm": 1.1, "colour_CIELAB": {"L*": 93, "a*": 0, "b*": 1, "C*": 1}, "sunlight_absorbed_by_an_opaque_piece_percent": 18, "daylight_through_a_10_nm_film_percent": 10, "width_of_hyperbolic_range_eV": 0.0, "absorption_of_a_small_sphere_in_water_um2_per_um3": {"400 to 700 nm": 5.6, "700 to 1350 nm": 1.6}, "mean_interband_ε2_from_800_to_2500_nm": 99}, "structure": {"cell": {"a": 3.858, "b": 7.498, "c": 9.881}, "sites": [["Mg", "2a", 0, 0, 0], ["Zn", "4j", 0.5, 0, 0.2321], ["Ga", "2d", 0.5, 0, 0.5], ["Ga", "8l", 0, 0.1943, 0.3639]], "relaxed_in": "r²SCAN", "starting_structure": "a calculated one from the Alexandria database"}, "ground_state": {"method": "r²SCAN", "program": "dft", "energy_above_hull_meV_per_atom": 118, "magnetic_order": "none"}, "notes_on_the_results": {"notes": ["The free electrons' plasma energy is 6.66 eV (7.2 along a, 6.7 along b and 6.1 along c). The plasmon is given for light polarised along a, where the crystal conducts best. With the transitions between bands, the lowest plasmon lies at 13.32 eV, where that polarisation's ε₁ rises through zero and ε₂, with the free electrons' part, is 0.23.", "For light polarised along a, the ε₂ of the transitions between bands is already over 1 at 0.3 eV, the lowest energy that is looked at, so no onset is given. A clear window, in which it stays under 1 just above the plasmon, is looked for only where the plasmon lies under 5 eV.", "At 633 nm, depending on the polarisation, it reflects 80% along a, 83% along b and 83% along c, a contrast of 3 points.", "The absorption of a small sphere of it in water has no strong, clear peak between 0.5 and 5 eV, but rises to 47 μm² per μm³ by 5 eV. The sphere's plasmon needs ε₁ near −3.5 and a small ε₂."]}, "run_times": {"this_property": ["r²SCAN single point with independent-particle optics (8 atoms, 432 k-points, 216-point k-mesh for the optics, 94 bands, k·p interpolation between the k-points): 73 s on 4 vCPUs (AMD EPYC)."]}}